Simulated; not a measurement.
{"formula": "Sr2EuSbO6", "space_group": "R-3", "property": "relaxed structure and formation energy", "method": {"name": "r²SCAN", "program": "dft", "known_error": "On oxides and halides in our tests, it missed measured formation enthalpies by 0.07 eV per atom and volumes by 1% on average. Its competing phases and elements may have used any of our builds. Put on one zero, their energies agreed within 0.13 meV per atom in nine of ten, but about one magnetic run in fifty ended in another state."}, "notes": ["A learned potential took the relaxation's first steps, and DFT finished it. No distortion of lower symmetry was looked for, except any that an order of spins or orbitals brings, so the crystal may be unstable against one.", "The values with spin–orbit coupling rest on a further run, with no atom moved and the spins started along c. All the others leave it out.", "The hull is built from a list of measured and predicted phases of these elements, in the same method. Most of those were relaxed by a learned potential and then loosely by DFT, which in a few left the potential's cell as it was.", "Through its 9 O, Sr shares faces with 1 Eu and 1 Sb, edges with 6 Sr, 3 Eu and 3 Sb, and corners with 6 Sr. Through its 6 O, Eu shares faces with 2 Sr, edges with 6 Sr, and corners with 6 Sb. Through its 6 O, Sb shares faces with 2 Sr, edges with 6 Sr, and corners with 6 Eu.", "r²SCAN puts Eu's filled 4f levels too high, which narrows the gap of a compound of divalent Eu or closes it, and its volume can be 5% too small. It also binds trivalent Eu too weakly, by about 0.6 eV for each Eu atom beyond its usual error, in our test against measurement.", "Beside the open 4f shell of trivalent Ce, Eu or Yb, the gap in r²SCAN usually opens at the 4f levels, and was 4 to 8 times too narrow in our tests on five oxides.", "r²SCAN can choose the wrong magnetic order, or give one to a crystal that really has none."], "caution": "Some of these results are doubtful; see the notes after them.", "values": {"formation_energy_eV_per_atom": -2.728, "energy_above_hull_meV_per_atom": 8, "cohesive_energy_eV_per_atom": 5.26, "band_gap_eV": 0.56, "gap_is_direct": false, "least_direct_gap_eV": 0.63, "density_g_per_cm3": 6.25, "volume_Å3_per_atom": 14.47, "magnetic_order": "ferromagnetic", "kind_of_order_is_decided_in_this_method": false, "net_moment_μB_per_formula_unit": 6.0, "formation_energy_with_spin_orbit_eV_per_atom": -2.732, "band_gap_with_spin_orbit_eV": 0.53, "dimensions_of_bonding": 3, "is_polar": false, "nearest_neighbours_Å": {"Sb–O": 1.99, "Eu–O": 2.28, "Sr–O": 2.52}, "neighbours": {"Sr": "9 O (3 at 2.52, 3 at 2.82 and 3 at 3.09 Å) [3 more O at 3.44 Å]", "Eu": "6 O at 2.28 Å [EuO₆ octahedron, angles 86 to 94°]", "Sb": "6 O at 1.99 Å [SbO₆ octahedron]", "O": "1 Sb at 1.99 Å, 1 Eu at 2.28 Å and 3 Sr (1 at 2.52, 1 at 2.82 and 1 at 3.09 Å)"}, "shortest_distances_of_other_pairs_Å": {"Sr–Sb": 3.45, "Sr–Eu": 3.6}, "lowest_mixture_of_other_formulas": [{"formula": "Sr6Sb2O11", "space_group": "P1", "share_of_atoms": 0.633, "formation_energy_eV_per_atom": -2.655, "structure_is_by_analogy": true}, {"formula": "Eu3SbO7", "space_group": "Cmcm", "share_of_atoms": 0.367, "formation_energy_eV_per_atom": -2.771, "structure_is_from": "the Materials Project"}], "energy_above_that_mixture_meV_per_atom": -31}, "measured": ["Measured on Sr2EuSbO6 (tetragonal): density 6.3 g/cm³."], "structure": {"cell": {"a": 5.95, "c": 14.165}, "sites": [["Sr", "6c", 0, 0, 0.2567], ["Eu", "3a", 0, 0, 0], ["Sb", "3b", 0, 0, 0.5], ["O", "18f", 0.0297, 0.4378, 0.2474]], "relaxed_in": "r²SCAN", "before_relaxation": {"source": "a guess, made by putting other elements into a structure that a learned potential had relaxed, and scaling its cell", "space_group": "R-3", "cell": {"a": 5.957, "c": 14.469}, "sites": [["Sr", "6c", 0, 0, 0.2524], ["Eu", "3a", 0, 0, 0], ["Sb", "3b", 0, 0, 0.5], ["O", "18f", 0.0164, 0.4453, 0.2479]]}}, "notes_on_the_results": {"notes": ["The formation energy is relative to fcc Sr (ferromagnetic in r²SCAN, unlike the real metal; the moments lower that metal by about 8 meV per Sr atom), distorted bcc Eu (antiferromagnetic in r²SCAN), rhombohedral Sb and O₂ molecules.", "The crystal lies 8 meV per atom above another structure of this formula, one built by analogy with a form of Sr₂SmSbO₆, in space group P2_1/c. That structure has a formation energy of −2.736 eV per atom and 14.4 Å³ per atom, and is listed with 20 atoms in its primitive cell. On its own mesh of k-points, that structure's gap is 0.6 eV in r²SCAN (a full calculation may find another magnetic order, and a gap that differs by about 1 eV).", "Its Eu has a moment of about 6 μB, which marks it as trivalent, or nearly so. The real trivalent ion has no moment in its ground state, since its orbital moment, which is left out here, cancels its spin. r²SCAN also puts its one empty majority-spin 4f level at or just above the Fermi level, which closes any real gap or makes it far too narrow.", "The magnetic order is undecided, since the lowest states are too close to rank with confidence.", "The gap depends on the order: in r²SCAN and on the same k-points, another state, with opposed spins and no net moment, has a gap that is 0.13 eV wider.", "The band gap is indirect, from the zone-boundary point k = (0.5, 0, 0.5) to the zone-boundary point k = (0, 0, 1.5). Both edges of the gap belong to the majority spin. The least direct gap within one spin lies at the zone-boundary point k = (0, 0, 1.5). Here k is in the reciprocal axes of the conventional cell."]}, "run_times": {"relaxation_and_ground_state": ["The learned potential PET-OMat, first guess at the structure, which DFT may not use (10 atoms): 8 s on 4 vCPUs (Intel Xeon).", "r²SCAN single point, 5 runs (spin-polarised): from 11 s (10 atoms, 108 k-points, light settings) to 21 s (10 atoms, 128 k-points, light settings) on 4 vCPUs (Intel Xeon), summing to 76 s.", "r²SCAN single point, 5 runs (spin-polarised): from 7 s (20 atoms, 64 k-points, light settings) to 87 s (20 atoms, 200 k-points) on 16 vCPUs, summing to 2.2 min.", "r²SCAN relaxation (10 atoms, 5×5×5 k-mesh, spin-polarised, 5 steps): 11 s on 16 vCPUs (Intel Xeon).", "r²SCAN single point with band energies, 2 runs (10 atoms, 400 k-points, spin-polarised): 14 s (bands at 33 k-points) and 25 s (bands at 145 k-points) on 16 vCPUs (Intel Xeon).", "r²SCAN single point with band energies (10 atoms, 98 k-points, bands at 14 k-points, spin-polarised): 17 s on 4 vCPUs (Intel Xeon).", "r²SCAN+SOC single point with band energies (10 atoms, 98 k-points, bands at 14 k-points): 19 s on 16 vCPUs (Intel Xeon).", "Together these used 61 vCPU-minutes."]}}